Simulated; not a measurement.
{"formula": "Y2MgPd5Zn2", "space_group": "P4/mbm", "property": "electric field gradients and quadrupole couplings", "method": {"name": "r²SCAN", "program": "our DFT code", "known_error": "In our tests on 74 crystals, 83 quadrupole couplings of various elements lay typically 10% from the measured ones, and within 25% four times in five, though small ones can be far off."}, "notes": ["The gradients are for atoms at rest. Vzz is the tensor's principal value of largest size. A coupling is the size of eQVzz/h, for the isotope's tabulated quadrupole moment Q (Stone, IAEA, INDC(NDS)-0833, 2021). A site's number counts its element's sites in the structure's order."], "caution": "Some of these results are doubtful; see the notes after them.", "structure": {"cell": {"a": 9.671, "c": 3.756}, "sites": [["Y", "4g", 0.1764, 0.6764, 0], ["Mg", "2a", 0, 0, 0], ["Pd", "2c", 0, 0.5, 0.5], ["Pd", "8j", 0.0684, 0.2069, 0.5], ["Zn", "4g", 0.3791, 0.8791, 0]], "relaxed_in": "r²SCAN", "starting_structure": "a calculated one from the Alexandria database"}, "values": {"sites": {"Y": {"Vzz_1e21_V_per_m2": -4.14, "asymmetry": 0.97}, "Mg": {"Vzz_1e21_V_per_m2": -0.23, "asymmetry": 0.0, "isotope": "25Mg", "quadrupole_coupling_size_MHz": 1.11, "highest_NQR_line_MHz": 0.333}, "Pd1": {"Vzz_1e21_V_per_m2": 8.58, "asymmetry": 0.83, "isotope": "105Pd", "quadrupole_coupling_size_MHz": 137, "highest_NQR_line_MHz": 37.2}, "Pd2": {"Vzz_1e21_V_per_m2": -5.37, "asymmetry": 0.37, "isotope": "105Pd", "quadrupole_coupling_size_MHz": 85.6, "highest_NQR_line_MHz": 25.0}, "Zn": {"Vzz_1e21_V_per_m2": -3.87, "asymmetry": 0.17, "Vzz_axis": "along c", "isotope": "67Zn", "quadrupole_coupling_size_MHz": 11.4, "highest_NQR_line_MHz": 3.4}}}, "ground_state": {"method": "r²SCAN", "program": "our DFT code", "energy_above_hull_meV_per_atom": 75, "magnetic_order": "none"}, "notes_on_the_results": {"notes": ["The gradient at Pd1 and Pd2 is what is left of large parts that cancel. In our repeats of gradients over 0.3 × 10²¹ V/m² that passed our other checks, our DFT code's and VASP's sizes differed by over a quarter at 3 of 36 sites of Pd and 12 of 55 of Pt.", "At Y, Mg, Pd1 and Pd2, a coarser mesh of k-points may change the gradient by up to a quarter, or by 0.04 × 10²¹ V/m² where it is small.", "Where the asymmetry is near 1, Vzz's sign and axis say little."]}, "run_times": {"this_property": ["Our DFT code, r²SCAN single point with electric field gradients, 2 runs (20 atoms): 18 s (252 k-points) and 36 s (550 k-points) on 16 vCPUs (Intel Xeon)."]}}